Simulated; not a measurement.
{"formula": "ZrNiRu2B", "space_group": "P4/mmm", "property": "relaxed structure and formation energy", "method": {"name": "r²SCAN", "program": "dft", "known_error": "On magnetic metals in our tests, it missed measured formation enthalpies by 0.08 eV per atom and volumes by 2% on average. Its competing phases and elements may have used any of our builds. Put on one zero, their energies agreed within 0.13 meV per atom in nine of ten, but about one magnetic run in fifty ended in another state."}, "notes": ["A learned potential took the relaxation's first steps, and DFT finished it. No distortion of lower symmetry was looked for, except any that an order of spins or orbitals brings, so the crystal may be unstable against one.", "The hull is built from a list of measured and predicted phases of these elements, in the same method. Most of those were relaxed by a learned potential and then loosely by DFT, which in a few left the potential's cell as it was.", "In our tests the cohesive energies of 22 transition metals missed by 0.4 eV per atom on average, and a compound carries its elements' errors in proportion.", "The states at the Fermi level are averaged over about 0.1 eV.", "Our list of phases has no other structure of this formula, so none was compared."], "caution": "Some of these results are doubtful; see the notes after them.", "values": {"formation_energy_eV_per_atom": -0.504, "energy_above_hull_meV_per_atom": 25, "cohesive_energy_eV_per_atom": 6.33, "band_gap_eV": 0.0, "states_at_fermi_level_per_eV_per_atom": 0.25, "unenhanced_sommerfeld_coefficient_mJ_per_K2_per_mol_of_atoms": 0.58, "density_g_per_cm3": 9.16, "volume_Å3_per_atom": 13.15, "magnetic_order": "ferromagnetic", "kind_of_order_is_decided_in_this_method": true, "net_moment_μB_per_formula_unit": 0.91, "dimensions_of_bonding": 3, "is_polar": false, "nearest_neighbours_Å": {"Ni–B": 1.92, "Ru–B": 2.07, "Zr–Ru": 2.82}, "neighbours": {"Zr": "8 Ru at 2.82 Å and 4 Ni at 2.92 Å [cuboctahedron]", "Ni": "2 B at 1.92 Å (180° apart), 8 Ru at 2.82 Å and 4 Zr at 2.92 Å", "Ru": "2 B at 2.07 Å (180° apart), 4 Zr at 2.82 Å, 4 Ni at 2.82 Å and 4 Ru at 2.92 Å", "B": "2 Ni at 1.92 Å and 4 Ru at 2.07 Å [BNi₂Ru₄ octahedron]"}, "shortest_distances_of_other_pairs_Å": {"Zr–Zr": 3.84, "Ni–Ni": 3.84}, "lowest_mixture_of_other_formulas": [{"formula": "Zr3Ru5B2", "space_group": "P4/mbm", "share_of_atoms": 0.5, "formation_energy_eV_per_atom": -0.678, "structure_is_from": "Alexandria"}, {"formula": "Zr3Ni20B6", "space_group": "Fm-3m", "share_of_atoms": 0.29, "formation_energy_eV_per_atom": -0.426, "structure_is_from": "the Materials Project"}, {"formula": "Zr2Ru5B4", "space_group": "Pbam", "share_of_atoms": 0.11, "formation_energy_eV_per_atom": -0.605, "structure_is_by_analogy": true}, {"formula": "Ru", "share_of_atoms": 0.1}], "energy_above_that_mixture_meV_per_atom": 25}, "structure": {"cell": {"a": 4.136, "c": 3.844}, "sites": [["Zr", "1a", 0, 0, 0], ["Ni", "1c", 0.5, 0.5, 0], ["Ru", "2e", 0, 0.5, 0.5], ["B", "1d", 0.5, 0.5, 0.5]], "relaxed_in": "r²SCAN", "before_relaxation": {"source": "a calculated one from the Alexandria database", "space_group": "P4/mmm", "cell": {"a": 4.164, "c": 3.885}, "sites": [["Zr", "1a", 0, 0, 0], ["Ni", "1c", 0.5, 0.5, 0], ["Ru", "2e", 0, 0.5, 0.5], ["B", "1d", 0.5, 0.5, 0.5]]}}, "notes_on_the_results": {"notes": ["The formation energy is relative to ω-Zr (lower in r²SCAN than its usual form), ferromagnetic fcc Ni, hcp Ru and α-rhombohedral B.", "DFT often gives a metal weak moments that the real one lacks, so this one's may not be real.", "Its electrons could fill whole bands, but these overlap the next by at least 1.54 eV."]}, "run_times": {"relaxation_and_ground_state": ["The learned potential PET-OMat, first guess at the structure, which DFT may not use (5 atoms): 10 s on 4 vCPUs (AMD EPYC).", "r²SCAN single point, 10 runs: from 7 s (5 atoms, 128 k-points, spin-polarised) to 45 s (10 atoms, 320 k-points, spin-polarised, light settings) on 4 vCPUs (AMD EPYC), summing to 2.3 min.", "r²SCAN single point, 2 runs (10 atoms, spin-polarised): 8 s (7×7×7 k-mesh, light settings) and 14 s (9×9×9 k-mesh) on 16 vCPUs (AMD EPYC).", "r²SCAN relaxation (5 atoms, 588 k-points, spin-polarised, 4 steps): 16 s on 4 vCPUs (AMD EPYC).", "r²SCAN single point, 3 runs (10 atoms, spin-polarised, light settings): from 53 s (384 k-points) to 97 s (320 k-points) on 4 vCPUs (AMD EPYC), summing to 3.7 min.", "r²SCAN single point with band energies (5 atoms, 1,458 k-points, bands at 291 k-points, spin-polarised): 9 s on 16 vCPUs (AMD EPYC).", "Together these used 34 vCPU-minutes."]}}